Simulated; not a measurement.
{"formula": "TiNbSn2Sb2", "space_group": "P4mm", "property": "Mössbauer parameters", "of": {"nucleus": "121Sb"}, "method": {"name": "r²SCAN", "program": "dft", "known_error": "In our tests its isomer shifts missed 16 measured ones by 0.5 mm/s on average, and its quadrupole couplings missed 83 measured ones of various elements, three of them Sb's, by 10% in the median."}, "notes": ["The parameters are for atoms at rest. Velocities are for the γ ray of 37.13 keV. The coupling is eQVzz, for the ground level's tabulated quadrupole moment Q of −543 mb (Stone, IAEA, INDC(NDS)-0833, 2021). A site's number counts its element's sites in the structure's order.", "The isomer shift is against InSb, from the density at the nucleus by a straight line that is fitted to the measured shifts of 16 sites. In our tests that line put InSb itself at +0.47 mm/s, and not at zero. How well it ranks similar crystals hasn't been tested.", "Spin–orbit coupling is left out, which can move the gradients at and beside Sn and Sb. In our tests it moved some heavy elements' by next to nothing, and Bi's in Bi₂Se₃ by over half.", "The remaining notes are on the crystal's structure and ground state.", "r²SCAN puts grey tin, the reference for Sn, about 0.1 eV per atom too far below white tin, the metal (against the real difference in Mehl et al., arXiv:2010.07168). So a metal's formation energy can be about 0.1 eV too high for each Sn atom, as our fit to measured intermetallics also finds, with a wide scatter. That changes its energy above the hull only where elemental Sn is a competing phase."], "values": {"sites": {"Sb1": {"isomer_shift_mm_per_s": 0.29, "quadrupole_coupling_mm_per_s": 3.55, "Vzz_1e21_V_per_m2": -8.09, "asymmetry": 0, "Vzz_axis": "along c (towards a neighbouring Ti)"}, "Sb2": {"isomer_shift_mm_per_s": 0.01, "quadrupole_coupling_mm_per_s": -0.31, "Vzz_1e21_V_per_m2": 0.71, "asymmetry": 0, "Vzz_axis": "along c (towards a neighbouring Nb)"}}, "mean_isomer_shift_mm_per_s": 0.15}, "structure": {"cell": {"a": 3.949, "c": 8.426}, "sites": [["Ti", "1a", 0, 0, 0], ["Nb", "1b", 0.5, 0.5, 0.4733], ["Sn", "2c", 0.5, 0, 0.7369], ["Sb", "1a", 0, 0, 0.3443], ["Sb", "1b", 0.5, 0.5, 0.1213]], "relaxed_in": "r²SCAN", "starting_structure": "a calculated one from the Open Quantum Materials Database"}, "ground_state": {"method": "r²SCAN", "program": "dft", "energy_above_hull_meV_per_atom": 96, "magnetic_order": "none"}, "notes_on_the_results": {"notes": ["By Löwdin's projections, Sb1's valence shell holds 1.61 s and 3.39 p electrons, of which the p orbital along the axis of Vzz holds 1.18 electrons, and the two across it 1.10 each on average; Sb2's valence shell holds 1.67 s and 3.52 p electrons, of which the p orbital along the axis of Vzz holds 1.14 electrons, and the two across it 1.19 each on average. These counts move charge from anions to cations, so they compare only between sites with like neighbours, and to about 0.03 electron. In our tests an imbalance of under 0.2 electron followed the gradient poorly. In a few test crystals an s electron was worth about −19 mm/s of shift, and a p electron +1."]}, "run_times": {"this_property": ["r²SCAN single point with electric field gradients (6 atoms, 3,072 k-points): 19 s on 16 vCPUs (Intel Xeon).", "r²SCAN single point with electric field gradients (6 atoms, 1,440 k-points): 40 s on 4 vCPUs (Intel Xeon).", "r²SCAN single point (6 atoms, 648 k-points): 28 s on 4 vCPUs (Intel Xeon).", "Together these used 9.6 vCPU-minutes."]}}